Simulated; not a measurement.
{"formula": "Y3TaO7", "space_group": "Cmcm", "property": "phonon spectrum", "method": {"name": "harmonic phonons by finite displacements in r²SCAN", "program": "Our DFT code for the forces and phonopy 4.13 for the interpolation, with our own scripts for the force constants and sums", "known_error": "In our tests of r²SCAN, 11 of 136 crystals with a measured structure had an imaginary mode, and in 7 crystals whose lowest mode was at 20i to 73i cm⁻¹, VASP's lay within 9 cm⁻¹ of it."}, "notes": ["The force constants are from frozen waves at 6 distinct wavevectors, on a superlattice that is at least 12 Å across.", "The LO–TO splitting is from Born charges and ε∞ found by perturbation theory in our DFT code with r²SCAN.", "The zone's boundary is listed only where a wave doubles the cell.", "The dispersion's lines are in the reciprocal axes of the conventional cell, and run from Γ up to the wave that doubles the primitive cell. A point with * is interpolated, which is least sure for the lowest branches, and can make a real mode imaginary. At ζ = 0 the longitudinal modes have their shift for that direction.", "A negative frequency is an imaginary one.", "Wavevectors q are in the reciprocal axes of the conventional cell. After ≡ comes the shortest equivalent one.", "The values leave out spin–orbit coupling.", "The remaining notes are on the crystal's structure and ground state.", "In a wide-gap oxide of Ti, V, Nb, Ta, Mo or W, the gap in r²SCAN is typically 0 to 15% below the measured edge of absorption, by our tests.", "With spin–orbit coupling a gap in r²SCAN is usually too narrow, so it needn't be nearer the real one than the gap without."], "caution": "Some of these results are doubtful; see the notes after them.", "values": {"has_imaginary_modes": true, "most_imaginary_frequency_cm-1": -69, "most_imaginary_at": "Γ", "highest_frequency_cm-1": 886, "optical_frequencies_at_gamma_cm-1": [-69, -39, 87, 94, 101, 107, 113, 132, 140, 146, 155, 157, 165, 174, 183, 185, 188, 196, 198, 219, 225, 231, 233, 238, 241, 263, 265, 283, 287, 296, 304, 312, 319, 321, 325, 341, 348, 352, 352, 379, 386, 392, 395, 409, 415, 446, 473, 478, 480, 487, 493, 501, 501, 536, 556, 591, 620, 634, 669, 674, 700, 782, 886], "frequencies_at_zone_boundary_cm-1": {"q = (1, 0, 0) ≡ (0, 1, 0)": [-65, -59, 34, 77, 91, 103, 106, 108, 116, 116, 126, 126, 130, 143, 150, 152, 156, 167, 178, 187, 197, 222, 227, 233, 246, 248, 250, 252, 255, 275, 283, 287, 289, 300, 304, 334, 336, 345, 348, 349, 352, 376, 378, 379, 379, 411, 420, 426, 445, 451, 487, 489, 510, 517, 526, 561, 569, 593, 608, 644, 646, 672, 699, 703, 786, 882], "q = (1, 0, 1/2) ≡ (0, 1, 1/2)": [-62, -62, 90, 90, 107, 107, 107, 107, 115, 115, 120, 120, 141, 141, 146, 146, 163, 163, 204, 204, 216, 216, 222, 222, 231, 231, 243, 243, 258, 258, 281, 281, 321, 321, 321, 321, 328, 328, 332, 332, 359, 359, 394, 394, 407, 407, 426, 426, 447, 447, 466, 466, 518, 518, 536, 536, 604, 604, 645, 645, 657, 657, 673, 673, 845, 845], "q = (0, 0, 1/2)": [-52, -52, 83, 83, 85, 85, 100, 100, 134, 134, 139, 139, 145, 145, 167, 167, 169, 169, 192, 192, 194, 194, 199, 199, 220, 220, 251, 251, 259, 259, 306, 306, 316, 316, 326, 326, 334, 334, 335, 335, 361, 361, 397, 397, 402, 402, 426, 426, 452, 452, 476, 476, 494, 494, 518, 518, 583, 583, 593, 593, 676, 676, 698, 698, 851, 851], "q = (1/2, 1/2, 0)": [27, 64, 67, 68, 71, 97, 98, 100, 113, 125, 128, 135, 136, 138, 151, 161, 164, 177, 197, 205, 208, 209, 222, 222, 234, 243, 248, 254, 264, 280, 280, 286, 287, 288, 318, 326, 328, 342, 348, 351, 359, 370, 380, 382, 395, 400, 425, 426, 435, 462, 474, 477, 493, 510, 512, 547, 568, 608, 612, 613, 662, 670, 688, 722, 784, 884], "q = (1/2, 1/2, 1/2)": [64, 64, 75, 75, 92, 92, 98, 98, 120, 120, 140, 140, 150, 150, 160, 160, 180, 180, 197, 197, 205, 205, 216, 216, 230, 230, 244, 244, 265, 265, 276, 276, 301, 301, 314, 314, 340, 340, 349, 349, 363, 363, 395, 395, 401, 401, 413, 413, 444, 444, 482, 482, 491, 491, 529, 529, 590, 590, 635, 635, 672, 672, 683, 683, 846, 846]}, "dispersion_cm-1": {"(ζ, 0, 0)": {"ζ = 0": [-69, 0, 0, 0, 79, 87, 94, 101, 107, 132, 140, 146, 150, 155, 157, 165, 174, 183, 188, 196, 198, 219, 219, 225, 231, 233, 238, 241, 263, 267, 283, 287, 296, 304, 312, 319, 325, 325, 341, 352, 352, 379, 386, 392, 395, 409, 415, 446, 449, 478, 478, 480, 487, 501, 501, 536, 556, 581, 591, 634, 669, 674, 700, 713, 782, 886], "ζ = 1/2*": [-18, 66, 71, 72, 76, 90, 96, 98, 114, 122, 129, 130, 131, 138, 159, 164, 167, 191, 195, 206, 206, 215, 219, 219, 234, 242, 248, 259, 263, 274, 281, 285, 285, 290, 305, 327, 329, 347, 353, 355, 367, 369, 371, 386, 387, 388, 424, 434, 446, 460, 471, 476, 491, 510, 514, 549, 565, 594, 621, 625, 661, 670, 700, 703, 785, 884], "ζ = 1": [-65, -59, 34, 77, 91, 103, 106, 108, 116, 116, 126, 126, 130, 143, 150, 152, 156, 167, 178, 187, 197, 222, 227, 233, 246, 248, 250, 252, 255, 275, 283, 287, 289, 300, 304, 334, 336, 345, 348, 349, 352, 376, 378, 379, 379, 411, 420, 426, 445, 451, 487, 489, 510, 517, 526, 561, 569, 593, 608, 644, 646, 672, 699, 703, 786, 882]}, "(0, ζ, 0)": {"ζ = 0": [-69, -39, 0, 0, 0, 87, 94, 101, 107, 113, 132, 140, 146, 155, 157, 165, 174, 185, 187, 188, 196, 219, 221, 225, 231, 238, 241, 243, 263, 265, 283, 288, 296, 304, 319, 321, 325, 341, 348, 352, 352, 366, 386, 392, 395, 401, 415, 446, 473, 473, 480, 487, 493, 501, 501, 528, 536, 556, 620, 634, 669, 674, 700, 713, 782, 886], "ζ = 1/2*": [-66, -51, 54, 58, 90, 93, 106, 109, 110, 110, 128, 128, 129, 142, 154, 156, 165, 170, 186, 191, 200, 202, 203, 233, 241, 243, 244, 262, 263, 269, 274, 300, 306, 310, 312, 317, 335, 341, 349, 352, 355, 361, 375, 380, 387, 416, 416, 434, 450, 469, 481, 483, 505, 519, 519, 534, 550, 570, 625, 633, 661, 672, 700, 708, 785, 884], "ζ = 1": [-65, -59, 34, 77, 91, 103, 106, 108, 116, 116, 126, 126, 130, 143, 150, 152, 156, 167, 178, 187, 197, 222, 227, 233, 246, 248, 250, 252, 255, 275, 283, 287, 289, 300, 304, 334, 336, 345, 348, 349, 352, 376, 378, 379, 379, 411, 420, 426, 445, 451, 487, 489, 510, 517, 526, 561, 569, 593, 608, 644, 646, 672, 699, 703, 786, 882]}, "(0, 0, ζ)": {"ζ = 0": [-69, -39, 0, 0, 0, 87, 94, 105, 107, 113, 132, 144, 146, 155, 157, 165, 174, 183, 185, 195, 196, 198, 219, 225, 231, 233, 238, 241, 265, 283, 287, 296, 304, 312, 319, 321, 325, 341, 347, 348, 352, 379, 386, 392, 395, 409, 415, 443, 446, 473, 478, 480, 487, 493, 501, 536, 556, 591, 592, 620, 634, 674, 700, 745, 782, 886], "ζ = 1/4*": [-64, -41, 45, 46, 78, 96, 97, 103, 118, 119, 129, 133, 148, 151, 157, 168, 180, 180, 187, 188, 193, 203, 212, 212, 220, 229, 241, 244, 262, 277, 299, 300, 308, 309, 320, 327, 327, 337, 344, 348, 354, 367, 390, 394, 395, 412, 417, 437, 448, 462, 474, 483, 493, 498, 500, 531, 565, 592, 593, 603, 652, 680, 694, 724, 811, 878], "ζ = 1/2": [-52, -52, 83, 83, 85, 85, 100, 100, 134, 134, 139, 139, 145, 145, 167, 167, 169, 169, 192, 192, 194, 194, 199, 199, 220, 220, 251, 251, 259, 259, 306, 306, 316, 316, 326, 326, 334, 334, 335, 335, 361, 361, 397, 397, 402, 402, 426, 426, 452, 452, 476, 476, 494, 494, 518, 518, 583, 583, 593, 593, 676, 676, 698, 698, 851, 851]}}, "density_of_states": {"bin_width_cm-1": 50, "percent_of_modes": [1, 7, 11, 9, 11, 8, 9, 9, 6, 6, 4, 3, 3, 5, 1, 1, 1, 2], "percent_imaginary": 1.2}, "mean_frequency_cm-1": null, "zero_point_energy_meV_per_atom": null, "vibrational_entropy_J_per_K_mol_atoms": null, "isochoric_heat_capacity_J_per_K_mol_atoms": null}, "structure": {"cell": {"a": 7.405, "b": 10.488, "c": 7.466}, "sites": [["Y", "4a", 0, 0, 0], ["Y", "8g", 0.2329, 0.267, 0.25], ["Ta", "4b", 0, 0.5, 0], ["O", "4c", 0, 0.138, 0.25], ["O", "4c", 0, 0.4342, 0.25], ["O", "4c", 0, 0.8709, 0.25], ["O", "16h", 0.1968, 0.3754, 0.532]], "relaxed_in": "r²SCAN", "starting_structure": "a calculated one from the Materials Project"}, "ground_state": {"method": "r²SCAN", "program": "our DFT code", "energy_above_hull_meV_per_atom": 0, "magnetic_order": "none"}, "notes_on_the_results": {"notes": ["There are imaginary modes at 4 of the 6 wavevectors that were calculated. The lowest calculated mode is 69i cm⁻¹ at Γ. It has 85% of its kinetic energy on Y and 15% on O, and moves the atoms mostly along a. Y moves furthest. So the crystal would distort at 0 K, unless zero-point motion prevents it. Heat can make such a structure stable, which harmonic phonons can't show.", "The optical frequencies at Γ are without the shift of the longitudinal modes, which takes none above the highest.", "The sums over the modes don't count as values, since they need every mode to be real. With every imaginary mode, which is 1.2% of all, taken as a real one of the same size, the sums over the zone give a mean frequency of 331 cm⁻¹, a zero-point energy of 61.6 meV per atom, and at 298 K an entropy of 21.6 and a heat capacity of 19.7 J/(K·mol of atoms). The lowest gap in the spectrum runs from 745 to 782 cm⁻¹."]}, "run_times": {"this_property": ["Our DFT code, r²SCAN single point (22 atoms, 4×4×4 k-mesh): 18 s on 4 vCPUs (AMD EPYC).", "Our DFT code, r²SCAN single point, 92 runs: from 10 s (22 atoms, 4×4×4 k-mesh) to 36 s (44 atoms, 32 k-points) on 16 vCPUs, summing to 35 min.", "Our DFT code, r²SCAN DFPT permittivity and Born charges with their ground state (22 atoms, 36 k-points, further k-points of its own for the field's response): 18 s on 16 vCPUs (AMD EPYC).", "phonopy, phonon spectrum and thermal properties from given force constants (22 atoms): 13 s on 4 vCPUs (Intel Xeon).", "phonopy, phonon density of states from given force constants (22 atoms): 3 s on 4 vCPUs (AMD EPYC).", "phonopy, phonon dispersion from given force constants (22 atoms): 2 s on 4 vCPUs (AMD EPYC).", "Together these used 9.4 vCPU-hours."]}}